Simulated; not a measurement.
{"formula": "NH4LiBeF4", "space_group": "Pna2_1", "property": "electronic permittivity and Born charges", "method": {"name": "HSE06 perturbation theory, with the ions held, on the structure from r²SCAN", "program": "dft", "known_error": "In our tests of HSE06 on 19 crystals without moments, the electronic permittivity was typically 2% from the measured one, and at worst 35% too low, but no tested crystal was molecular or hydrogen-bonded."}, "notes": ["The indices and the reflectance, at normal incidence, hold well below the gap and above the vibrations, and the polarisability is by Clausius and Mossotti's relation. A single permittivity is a mean over directions, and the single index and the reflectance follow from the mean electronic permittivity. The principal indices are listed lowest first, and the birefringence is their spread.", "Tensors have x along a and y in the plane of a and b, and a Born tensor is that of the atom at its site's listed position, with a row for each direction of the field. An element's sites are numbered in the structure's order.", "The structure's stability wasn't tested in HSE06.", "The remaining notes are on the crystal's structure and ground state.", "The gap in r²SCAN is typically 20 to 30% too narrow, by our tests."], "values": {"electronic_permittivity": 1.83, "refractive_index": 1.35, "principal_refractive_indices": [1.348, 1.352, 1.355], "birefringence": 0.007, "reflectance_below_the_gap": 0.022, "electronic_polarisability_Å3_per_formula_unit": 5.13, "electronic_permittivity_tensor": [[1.84, 0, 0], [0, 1.82, 0], [0, 0, 1.83]], "born_charges_e": [{"site": "Li", "mean": 1.02, "tensor": [[0.98, 0, 0], [0, 1.04, 0], [0, -0.01, 1.04]]}, {"site": "Be", "mean": 1.76, "tensor": [[1.72, 0, 0.01], [0.01, 1.78, 0.06], [0, -0.04, 1.77]]}, {"site": "N", "mean": -0.55, "tensor": [[-0.63, 0, 0], [0.02, -0.52, 0.05], [0.01, 0.05, -0.5]]}, {"site": "H1", "mean": 0.42, "tensor": [[0.36, 0.02, 0], [0.03, 0.33, 0.13], [-0.01, 0.15, 0.55]]}, {"site": "H2", "mean": 0.43, "tensor": [[0.34, 0.01, 0.04], [0.01, 0.44, 0.15], [0.03, 0.15, 0.51]]}, {"site": "H3", "mean": 0.48, "tensor": [[0.65, 0.26, 0.17], [0.25, 0.43, 0.11], [0.17, 0.13, 0.37]]}, {"site": "H4", "mean": 0.49, "tensor": [[0.67, -0.31, 0.13], [-0.32, 0.51, -0.11], [0.1, -0.08, 0.3]]}, {"site": "F1", "mean": -1.04, "tensor": [[-1.3, -0.02, 0], [-0.02, -0.83, -0.04], [0.01, 0.03, -0.98]]}, {"site": "F2", "mean": -0.97, "tensor": [[-0.87, -0.2, 0.06], [-0.19, -1.15, 0.11], [0.07, 0.13, -0.88]]}, {"site": "F3", "mean": -1.02, "tensor": [[-0.96, -0.13, -0.21], [-0.12, -0.89, -0.02], [-0.18, 0.02, -1.21]]}, {"site": "F4", "mean": -1.02, "tensor": [[-0.96, 0.24, -0.05], [0.24, -1.15, -0.14], [-0.02, -0.14, -0.96]]}]}, "structure": {"cell": {"a": 8.693, "b": 8.954, "c": 5.108}, "sites": [["Li", "4a", 0.1906, 0.0856, 0], ["Be", "4a", 0.201, 0.9148, 0.5002], ["N", "4a", 0.0029, 0.7338, 0.0108], ["H", "4a", 0.002, 0.2321, 0.3202], ["H", "4a", 0.0103, 0.8254, 0.1298], ["H", "4a", 0.0953, 0.3245, 0.559], ["H", "4a", 0.0988, 0.6681, 0.0414], ["F", "4a", 0.0218, 0.909, 0.4978], ["F", "4a", 0.2395, 0.2698, 0.1224], ["F", "4a", 0.2421, 0.4322, 0.7123], ["F", "4a", 0.2454, 0.5529, 0.1609]], "relaxed_in": "r²SCAN", "starting_structure": "a calculated one from the Materials Cloud three-dimensional crystals database, as copied in the data set Massive Atomic Diversity"}, "ground_state": {"method": "r²SCAN", "program": "dft", "energy_above_hull_meV_per_atom": 0, "magnetic_order": "none"}, "run_times": {"this_property": ["HSE06 single point (44 atoms, 12 k-points): 26 s on 16 vCPUs (AMD EPYC).", "HSE06 DFPT permittivity and Born charges with their ground state (44 atoms, 12 k-points, further k-points of its own for the field's response): 87 s on 16 vCPUs (AMD EPYC).", "Together these used 30 vCPU-minutes."]}}